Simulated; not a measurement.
{"material": "amorphous SiO₂/largely crystalline HfO₂ with an oxide layer of 75% Mg and 25% V", "family": "dipole layers between amorphous silica and largely crystalline hafnia", "design": {"dopant": "V", "codopant": "Mg", "share": 75}, "added_cations_1e14_per_cm2": {"Mg": 5.44, "V": 1.81}, "method": "Learned potentials made this structure. NEP89 quenched the two films, and PET-MAD relaxed them, and then, with every mass set to 25 u, melted the middle of the stack at 5000 K, held it at 3200 K for 4.5 ps, cooled it to 1400 K in 9 ps and then to 100 K, and relaxed it. r²SCAN at 500 eV (PAW, Γ point, dipole correction) then relaxed it for up to 12 steps, towards 0.12 eV/Å. Atoms tagged 0 stayed where the potentials put them, and those tagged 2 moved as one body. The undoped stacks' and crystalline oxides' values were calculated beforehand in the DFT code, with the same PAW files. A threshold shift is the vacuum step of a blank, which is the same stack with a layer of HfO₂, less this stack's.", "check_against_measurements": "This method missed its check: for six elements, differences between mean shifts were 0.32 V off, where 0.25 was allowed and predicting no change gives 0.44. That supports a large change's direction, and not its size. The other quantities are unchecked. No measured shift was compared for V.", "limits": "There is no silicon channel, gate metal or fixed charge, and the layer was put at the interface by hand. The potentials have no explicit long-range electrostatics. PET-MAD's energies favour large dipoles more than r²SCAN's do, so it probably exaggerates differences between layers. The slab's free faces can set its gap. The melt's height is fixed by an assumed volume for each oxide, which the added thickness mostly repeats.", "note": "This is one small glass. Its step scatters from glass to glass by 0.6 to 1.2 V, depending on the layer, so only the mean of many is a prediction. A state's shares are as the DFT code divides it among the atoms, and another division would give other shares.", "zero_of_the_shifts": "The blank only adds HfO₂ to HfO₂, which should shift nothing, yet its vacuum step lies 0.26 ± 0.05 V from that of the stack with no layer, for an unknown cause. So the zero of these shifts is unsure by about that much, and those from the blank were mostly more negative than the measured ones.", "threshold_shift_of_all_cells_V": {"mean": -0.298, "standard_error": 0.081, "cells": 127, "mean_from_the_stack_with_no_layer": -0.029}, "r2SCAN": {"vacuum_step_hafnia_less_silica_eV": -0.513, "slab_gap_eV": 0.776, "highest_filled_state_shares": {"Si": 0.0, "O": 0.95, "Hf": 0.04, "Mg": 0.01, "V": 0.0}, "lowest_empty_state_shares": {"Si": 0.02, "O": 0.25, "Hf": 0.0, "Mg": 0.0, "V": 0.73}, "threshold_shift_V": -1.103, "largest_force_left_eV_per_angstrom": 0.12, "dopants": {"Mg": {"effective_coordination_number": 3.7, "oxygen_bond_angstrom": 1.973, "share_of_its_oxygens_on_Si": 0.48, "share_of_its_oxygens_on_Hf": 0.6}, "V": {"effective_coordination_number": 3.72, "oxygen_bond_angstrom": 1.733, "share_of_its_oxygens_on_Si": 0.44, "share_of_its_oxygens_on_Hf": 0.33}}, "Si_O_Si_bridges": 42, "oxygens_on_one_Si": 12, "O_O_bonds": 0}, "structure_from_the_learned_potentials": {"cell_angstrom": [10.5, 10.5, 29.0], "elements": "Si O Si O O O O O O Si O O O O Si Si O Si O Si O O O O Si O Si Si O O Si O O Si Si Si O O O Si O Si O O O Si Si Si Si O O O O O O O O O O O Si Si O O Si O O Si O O O O Hf O O O O O O O O O O O Hf Hf Hf O Hf O O O O O Hf Hf O O Hf O Hf O O O Hf O O O O Hf Hf O O Hf O O O O Hf Hf O O Hf Hf O O Hf O O Hf O O O Hf Hf O O O Hf O Hf O Hf O Mg O O O O Mg Mg O O Mg O O O O V Mg V O Mg", "tags": "1110101011001010111000011000011000001001101011011110011011100010000111001111212221121112122211122121222212112221222121112112111221111221122122221111111111111111111", "positions_angstrom": [[0.129, 8.517, 14.388], [0.338, 9.825, 13.398], [5.201, 7.983, 12.09], [9.895, 1.526, 6.406], [5.038, 1.934, 12.745], [2.95, 8.216, 5.683], [1.076, 6.843, 12.068], [3.954, 6.67, 9.108], [7.732, 0.158, 10.255], [0.65, 0.798, 14.056], [7.539, 0.433, 5.637], [5.524, 9.154, 5.608], [7.223, 0.4, 14.18], [8.316, 4.594, 8.049], [8.143, 1.707, 13.961], [4.426, 3.384, 8.931], [0.477, 4.18, 11.937], [7.28, 4.236, 9.22], [10.075, 1.283, 10.438], [0.412, 2.685, 6.948], [1.203, 8.597, 7.595], [1.874, 0.763, 8.573], [1.94, 2.366, 6.532], [3.933, 7.103, 12.354], [7.005, 5.477, 11.881], [10.326, 4.081, 6.384], [7.068, 9.426, 6.079], [8.041, 10.284, 8.678], [0.317, 2.795, 8.577], [5.514, 9.245, 13.058], [1.72, 3.088, 12.094], [9.375, 7.399, 7.629], [2.1, 6.208, 7.178], [9.219, 7.242, 6.011], [4.06, 9.236, 6.338], [2.875, 1.327, 7.383], [1.404, 1.894, 13.128], [3.12, 4.274, 8.603], [8.546, 5.795, 5.686], [8.498, 1.603, 10.708], [0.415, 3.305, 19.342], [1.636, 7.568, 6.405], [5.16, 8.58, 10.508], [5.764, 4.244, 8.578], [7.82, 2.925, 10.056], [4.678, 3.289, 12.059], [8.265, 1.59, 6.514], [4.01, 8.252, 9.396], [1.342, 7.429, 10.551], [3.126, 3.877, 12.47], [4.588, 3.006, 10.464], [0.289, 7.352, 5.478], [3.415, 0.221, 6.339], [7.324, 5.438, 10.307], [2.546, 8.48, 10.17], [9.588, 9.929, 8.342], [6.592, 7.021, 12.299], [5.501, 6.012, 17.519], [8.098, 1.694, 12.274], [7.849, 1.303, 8.093], [10.303, 8.498, 8.392], [2.657, 5.803, 8.652], [1.503, 6.034, 9.734], [7.112, 9.356, 7.711], [8.732, 4.411, 6.505], [4.313, 8.902, 7.889], [8.168, 8.371, 5.477], [0.927, 1.708, 9.58], [1.919, 2.361, 10.66], [10.489, 8.122, 9.964], [4.19, 2.051, 8.029], [7.878, 3.098, 6.012], [8.398, 8.665, 17.083], [5.807, 4.469, 12.272], [7.371, 8.471, 19.173], [7.438, 8.228, 15.392], [0.722, 4.297, 23.522], [4.582, 8.304, 15.78], [4.223, 4.298, 23.522], [0.723, 9.547, 23.522], [9.475, 1.888, 21.513], [5.813, 1.612, 18.174], [4.689, 8.496, 19.12], [7.723, 9.546, 23.522], [5.945, 10.207, 19.069], [2.832, 7.723, 16.214], [4.259, 1.996, 17.076], [4.224, 9.546, 23.522], [2.115, 2.306, 19.508], [5.974, 9.864, 21.702], [5.972, 1.89, 21.513], [9.474, 9.863, 21.702], [9.23, 7.043, 17.94], [9.632, 7.418, 13.713], [2.761, 7.787, 19.402], [2.473, 8.396, 23.093], [4.22, 7.106, 23.46], [1.598, 7.799, 14.621], [9.474, 3.146, 23.095], [9.648, 9.726, 18.37], [4.224, 5.731, 21.992], [7.726, 4.297, 23.523], [7.726, 7.105, 23.463], [4.225, 1.856, 23.469], [0.834, 0.029, 17.247], [2.473, 4.615, 21.704], [1.438, 0.544, 15.416], [0.748, 0.766, 19.835], [9.474, 4.61, 21.7], [5.974, 3.146, 23.096], [9.474, 8.395, 23.094], [7.706, 5.792, 19.862], [0.724, 7.104, 23.466], [4.225, 0.484, 21.997], [2.468, 7.142, 21.509], [7.63, 0.663, 19.898], [0.724, 1.856, 23.468], [4.644, 0.666, 15.737], [5.892, 9.687, 15.272], [9.421, 1.576, 19.265], [2.475, 1.894, 21.514], [4.225, 6.068, 19.926], [9.802, 7.947, 19.64], [2.474, 3.148, 23.097], [4.287, 0.505, 19.953], [2.38, 1.37, 17.729], [9.498, 4.847, 18.827], [5.975, 4.614, 21.704], [5.974, 7.139, 21.51], [6.088, 6.915, 19.348], [1.062, 8.63, 19.889], [10.131, 9.068, 15.87], [8.24, 3.218, 19.2], [7.725, 0.481, 21.995], [0.723, 5.733, 21.993], [2.632, 6.52, 17.833], [6.381, 5.618, 14.854], [7.724, 1.855, 23.464], [0.725, 0.483, 21.996], [3.728, 3.29, 18.842], [7.726, 5.73, 21.993], [9.477, 7.139, 21.511], [5.974, 8.396, 23.092], [2.475, 9.867, 21.705], [6.46, 2.616, 19.708], [2.224, 9.041, 17.591], [9.719, 1.499, 14.406], [3.582, 5.946, 15.189], [9.909, 1.549, 17.323], [3.798, 5.075, 18.321], [9.254, 2.958, 16.077], [7.784, 2.98, 14.799], [4.702, 3.797, 16.24], [2.631, 6.325, 13.441], [8.451, 5.36, 12.71], [6.717, 9.89, 17.159], [0.543, 5.264, 14.174], [0.385, 6.066, 19.834], [5.119, 5.424, 15.865], [6.176, 0.475, 12.459], [10.318, 5.641, 12.815], [9.659, 4.534, 16.995], [7.758, 6.901, 14.089]]}, "structure_after_r2SCAN": {"cell_angstrom": [10.5, 10.5, 29.0], "elements": "Si O Si O O O O O O Si O O O O Si Si O Si O Si O O O O Si O Si Si O O Si O O Si Si Si O O O Si O Si O O O Si Si Si Si O O O O O O O O O O O Si Si O O Si O O Si O O O O Hf O O O O O O O O O O O Hf Hf Hf O Hf O O O O O Hf Hf O O Hf O Hf O O O Hf O O O O Hf Hf O O Hf O O O O Hf Hf O O Hf Hf O O Hf O O Hf O O O Hf Hf O O O Hf O Hf O Hf O Mg O O O O Mg Mg O O Mg O O O O V Mg V O Mg", "tags": "1110101011001010111000011000011000001001101011011110011011100010000111001111212221121112122211122121222212112221222121112112111221111221122122221111111111111111111", "positions_angstrom": [[0.182, 8.607, 14.365], [0.401, 9.908, 13.372], [5.253, 8.05, 12.074], [9.895, 1.526, 6.406], [5.068, 2.019, 12.775], [2.95, 8.216, 5.683], [1.129, 6.891, 12.067], [3.954, 6.67, 9.108], [7.748, 0.167, 10.252], [0.699, 0.876, 14.044], [7.539, 0.433, 5.637], [5.524, 9.154, 5.608], [7.256, 0.504, 14.202], [8.316, 4.594, 8.049], [8.193, 1.789, 13.957], [4.426, 3.384, 8.931], [0.515, 4.261, 11.957], [7.282, 4.244, 9.225], [10.091, 1.286, 10.434], [0.412, 2.685, 6.948], [1.203, 8.597, 7.595], [1.874, 0.763, 8.573], [1.94, 2.366, 6.532], [3.991, 7.177, 12.371], [7.04, 5.538, 11.862], [10.326, 4.081, 6.384], [7.068, 9.426, 6.079], [8.041, 10.284, 8.678], [0.317, 2.795, 8.577], [5.576, 9.315, 13.032], [1.749, 3.159, 12.074], [9.375, 7.399, 7.629], [2.1, 6.208, 7.178], [9.219, 7.242, 6.011], [4.06, 9.236, 6.338], [2.875, 1.327, 7.383], [1.454, 1.97, 13.115], [3.12, 4.274, 8.603], [8.546, 5.795, 5.686], [8.513, 1.614, 10.702], [0.488, 3.454, 19.301], [1.636, 7.568, 6.405], [5.184, 8.606, 10.48], [5.764, 4.244, 8.578], [7.819, 2.93, 10.05], [4.704, 3.351, 12.049], [8.265, 1.59, 6.514], [4.024, 8.253, 9.395], [1.355, 7.448, 10.542], [3.158, 3.945, 12.426], [4.606, 3.006, 10.462], [0.289, 7.352, 5.478], [3.415, 0.221, 6.339], [7.354, 5.465, 10.285], [2.56, 8.491, 10.155], [9.588, 9.929, 8.342], [6.646, 7.092, 12.248], [5.558, 6.117, 17.502], [8.134, 1.738, 12.267], [7.849, 1.303, 8.093], [10.303, 8.498, 8.392], [2.657, 5.803, 8.652], [1.501, 6.05, 9.727], [7.112, 9.356, 7.711], [8.732, 4.411, 6.505], [4.313, 8.902, 7.889], [8.168, 8.371, 5.477], [0.937, 1.72, 9.584], [1.922, 2.413, 10.643], [10.495, 8.126, 9.96], [4.19, 2.051, 8.029], [7.878, 3.098, 6.012], [8.454, 8.784, 17.072], [5.834, 4.535, 12.23], [7.427, 8.606, 19.153], [7.504, 8.332, 15.372], [0.789, 4.459, 23.505], [4.626, 8.379, 15.777], [4.291, 4.46, 23.505], [0.79, 9.709, 23.505], [9.542, 2.05, 21.496], [5.88, 1.724, 18.132], [4.749, 8.633, 19.112], [7.79, 9.708, 23.504], [6.008, 10.342, 19.066], [2.867, 7.825, 16.212], [4.323, 2.115, 17.049], [4.292, 9.708, 23.505], [2.185, 2.448, 19.486], [6.041, 10.026, 21.685], [6.039, 2.052, 21.496], [9.542, 10.025, 21.684], [9.284, 7.161, 17.933], [9.697, 7.499, 13.668], [2.823, 7.92, 19.391], [2.54, 8.558, 23.076], [4.287, 7.268, 23.443], [1.647, 7.89, 14.602], [9.542, 3.308, 23.078], [9.721, 9.835, 18.34], [4.291, 5.893, 21.975], [7.793, 4.459, 23.506], [7.793, 7.267, 23.446], [4.292, 2.018, 23.452], [0.909, 0.155, 17.249], [2.54, 4.777, 21.687], [1.493, 0.636, 15.4], [0.815, 0.914, 19.807], [9.542, 4.772, 21.683], [6.041, 3.308, 23.079], [9.542, 8.557, 23.076], [7.767, 5.934, 19.844], [0.791, 7.266, 23.449], [4.292, 0.646, 21.98], [2.535, 7.304, 21.492], [7.698, 0.813, 19.874], [0.792, 2.018, 23.451], [4.673, 0.742, 15.744], [5.933, 9.776, 15.289], [9.488, 1.74, 19.249], [2.543, 2.056, 21.497], [4.29, 6.204, 19.911], [9.88, 8.084, 19.625], [2.541, 3.31, 23.08], [4.35, 0.667, 19.929], [2.429, 1.514, 17.703], [9.561, 5.003, 18.781], [6.042, 4.776, 21.687], [6.042, 7.301, 21.493], [6.15, 7.052, 19.343], [1.133, 8.783, 19.874], [10.177, 9.156, 15.834], [8.301, 3.37, 19.145], [7.792, 0.643, 21.978], [0.79, 5.895, 21.976], [2.685, 6.639, 17.834], [6.414, 5.748, 14.806], [7.791, 2.017, 23.447], [0.792, 0.645, 21.979], [3.8, 3.418, 18.816], [7.793, 5.892, 21.976], [9.544, 7.301, 21.494], [6.041, 8.558, 23.075], [2.542, 10.029, 21.688], [6.517, 2.748, 19.666], [2.294, 9.161, 17.57], [9.765, 1.56, 14.39], [3.615, 6.029, 15.196], [9.971, 1.665, 17.305], [3.868, 5.207, 18.315], [9.291, 3.069, 16.082], [7.864, 3.099, 14.752], [4.789, 3.9, 16.205], [2.669, 6.446, 13.454], [8.487, 5.421, 12.696], [6.77, 10.005, 17.144], [0.556, 5.353, 14.203], [0.451, 6.22, 19.812], [5.176, 5.541, 15.845], [6.203, 0.562, 12.488], [10.349, 5.718, 12.835], [9.723, 4.666, 16.951], [7.808, 7.008, 14.062]]}, "run_times": ["melt and quench of 2 cells with the learned potential PET-MAD, 64 runs (163 atoms): 3,228 to 6,364 s each on 4 vCPUs (AMD EPYC, Intel Xeon).", "r²SCAN relaxation, 128 runs (163 atoms): 107 to 753 s each on 16 vCPUs (AMD EPYC, Intel Xeon).", "HSE06 single point, 4 runs (163 atoms): 547 to 902 s each on 16 vCPUs (AMD EPYC, Intel Xeon)."]}